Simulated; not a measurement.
{"formula": "CdTe", "space_group": "F-43m", "property": "a dopant's or impurity's charge states, levels and formation energy", "of": {"defect": "Se on Te's site"}, "series": ["Guests on Te's site in CdTe (F-43m)", "Se on Te's site in different crystals"], "results": {"r²SCAN+rVV10": {"method": {"name": "r²SCAN+rVV10 supercell at one k-point, searched from several starting structures in PBEsol, corrected for its size, and set against HSE06's band edges, with the energies of the states that are stable or nearly so from a larger supercell of 128 atoms at four k-points", "program": "VASP 6.6.1 for the supercells and the alignment of the band edges, and our DFT code for the host's permittivities, gap in HSE06 and competing phases, with our own scripts for the search, the relaxations and the size correction", "known_error": "As it's run here, against 16 measured levels of s and p elements on a site (12 in Si or Ge), this method was 0.09 eV off on average, or 7% of the gap (34% at worst), where guessing mid-gap is 31% off. That passed our mark. It gave no value for 2 more. The tests of the method as it's run here weren't blind: the calculation, and our rules for which values count, were refined after results on those cases had been seen, though nothing was fitted to them. Formation energies were checked only for 8 interstitial 3d metals in Si, and were 0.43 eV (16%) from measured ones on average, and mostly too low.", "formation_energies": "They are VASP's, all shifted by under 0.01 eV, which is our DFT code's difference from it on single points at a charge of 0, each with its own elements. That is because VASP's PAW files here are lighter."}, "values": {"host_band_gap_in_HSE06_eV": 1.57, "stable_charges": [0], "transition_levels": [], "formation_energy_with_fermi_level_at_valence_band_top_eV": {"0": 0.09}, "formation_energy_with_fermi_level_in_mid_gap_eV": 0.09, "growth_for_these_energies": {"favours_the_defect": "most", "chemical_potentials_from_elements_at_0_K_eV": {"Se": -0.42, "Te": 0.0}, "in_equilibrium_with": ["solid CdSe from the Materials Project"]}}, "bader_charges": {"method": "Bader's partition of r²SCAN+rVV10's density in our DFT code, on VASP's structures and spins, in units of e. They are usually much smaller than formal charges.", "by_the_cell's_charge": {"0": {"guest": -0.82, "atom_that_it_replaces": -0.61, "nearest_neighbours": [{"element": "Cd", "count": 4, "mean_charge": 0.67, "in_the_perfect_crystal": 0.61}]}}}, "second_code": {"method": "Our DFT code repeated the stable states in r²SCAN+rVV10 as single points on VASP's structures and spins, with its own PAW files and its own energies of the elements. It then searched each for a lower electronic state, with the spin free and the atoms held. The structures, the band edges, any change in a larger supercell and any hydrogen-like estimate are taken from the first calculation, so those aren't checked.", "formation_energy_from_the_elements_in_mid_gap": {"VASP_eV": -0.33, "dft_eV": -0.33, "difference_as_percent": 0.9}, "search_by_charge": {"0": "It found no state more than 0.05 eV lower."}}}, "HSE06": {"method": {"name": "HSE06 supercell at one k-point, with the atoms relaxed from where r²SCAN+rVV10 left them after a search in PBEsol, and corrected for its size, with r²SCAN+rVV10's changes of energy in a larger supercell of 128 atoms at four k-points", "program": "Our DFT code, after the semilocal runs in VASP 6.6.1, with our own scripts for the search, the relaxations and the size correction", "known_error": "As it's run here, against 18 measured levels of s and p elements on a site (13 in Si or Ge), this method was 0.08 eV off on average, or 9% of the gap (36% at worst), and mostly too high, where guessing mid-gap is 32% off. That passed our mark. The tests of the method as it's run here weren't blind: the calculation, and our rules for which values count, were refined after results on those cases had been seen, though nothing was fitted to them."}, "values": {"host_band_gap_eV": 1.57, "stable_charges": [0], "transition_levels": []}}, "DD-RSH-CAM": {"method": {"name": "DD-RSH-CAM supercell at one k-point, with the atoms relaxed from where r²SCAN+rVV10 left them after a search in PBEsol, and corrected for its size, with r²SCAN+rVV10's changes of energy in a larger supercell of 128 atoms at four k-points", "program": "Our DFT code, after the semilocal runs in VASP 6.6.1, with our own scripts for the search, the relaxations and the size correction", "known_error": "As it's run here, against 16 measured levels of s and p elements on a site (13 in Si or Ge), this method was 0.10 eV off on average, or 10% of the gap (42% at worst), and mostly too high, where guessing mid-gap is 31% off. That passed our mark. It gave no value for 2 more. The tests of the method as it's run here weren't blind: the calculation, and our rules for which values count, were refined after results on those cases had been seen, though nothing was fitted to them."}, "values": {"host_band_gap_eV": 1.96, "stable_charges": [0], "transition_levels": []}}}, "agreement": "The functionals r²SCAN+rVV10, HSE06 and DD-RSH-CAM agree that this defect stays neutral, with no donor or acceptor level. These results aren't independent: the hybrids start from r²SCAN+rVV10's structures and spins, or from each other's, and try no other charge, and r²SCAN+rVV10 takes HSE06's band edges.", "formation_energy_from_the_elements_in_mid_gap": {"about": "The guest comes from its element at 0 K, and any atom that it replaces returns to its own, so no compound limits their chemical potentials. The Fermi level is in the middle of HSE06's gap, and each method has its own lowest charge there. The elements have r²SCAN's structures and magnetic orders in each method, but for weak moments and moves worth under 0.05 eV, and any change that r²SCAN found in a larger supercell is added in each. Unless it's noted otherwise, the r²SCAN and rev-vdW-DF2 values are VASP's, shifted by our DFT code's difference from it on single points in r²SCAN. The HSE06 value comes from the same code and supercells as its levels, with no dispersion forces. The rev-vdW-DF2 value comes from single points in VASP on r²SCAN's structures and spins, at each charge within 0.5 eV of the lowest in r²SCAN. HSE06's and rev-vdW-DF2's formation energies haven't been checked against measurements.", "r²SCAN+rVV10": {"program": "VASP, shifted towards our DFT code", "charge": 0, "energy_eV": -0.33}, "HSE06": {"program": "our DFT code", "charge": 0, "energy_eV": -0.32, "by_charge_with_fermi_level_at_valence_band_top_eV": {"0": -0.32}}, "rev-vdW-DF2": {"program": "VASP, shifted towards our DFT code", "charge": 0, "energy_eV": -0.37}, "agreement": {"on_the_sign": "they agree", "spread_eV": 0.05, "spread_as_percent_of_the_mean_size": 15}}, "explaining_quantities": {"about": "These are for the first supercell, and the charges that came out stable, except those whose energy is only an estimate. Each functional relaxes from the last one's structure, and stops once it's predicted to gain under 8 meV more (16 in r²SCAN, after its first step), so distances may be a few hundredths of an Å off its own minimum, or still the last one's. One k-point can split bonds that should be equal, by as much as 6% for a soft centre in a narrow gap, and so a splitting of that size doesn't show a real distortion. A guest's move off its site may be false too. Orbitals are Kohn–Sham ones at the supercell's one k-point, which misses the band edges, and count from that functional's own valence-band top with no correction for the cell's charge, so they aren't transition levels. The nearest atoms needn't all be bonded.", "host_band_edges_on_r²SCAN+rVV10's_structure_with_the_mean_potentials_aligned": {"r²SCAN+rVV10": {"valence_band_top_eV": 0.0, "conduction_band_bottom_eV": 1.17}, "HSE06": {"valence_band_top_eV": -0.25, "conduction_band_bottom_eV": 1.32}}, "host_static_permittivity_in_r²SCAN_principal_values": [10.4, 10.4, 10.4], "r²SCAN+rVV10": {"moments_and_shares": "within VASP's atomic spheres", "nearest_atoms_of_the_replaced_atom_Å": {"Cd": [2.81, 2.82, 2.83, 2.83]}, "by_charge": {"0": {"no_atom_moved_in_this_functional": true, "nearest_atoms_Å": {"Cd": [2.68, 2.69, 2.7, 2.71]}, "guest_off_its_site_Å": 0.01, "largest_move_of_a_host_atom_Å": 0.14, "the_cell's_moment_μB": 0, "highest_filled_orbital": {"eV": -0.08, "percent_on_the_guest": 2}, "lowest_empty_orbital": {"eV": 2.01, "percent_on_the_guest": 4}}}}, "HSE06": {"moments_and_shares": "Hirshfeld's and Voronoi's, in our DFT code", "nearest_atoms_of_the_replaced_atom_Å": {"Cd": [2.81, 2.82, 2.83, 2.83]}, "by_charge": {"0": {"no_atom_moved_in_this_functional": true, "nearest_atoms_Å": {"Cd": [2.68, 2.69, 2.7, 2.71]}, "guest_off_its_site_Å": 0.01, "largest_move_of_a_host_atom_Å": 0.14, "the_cell's_moment_μB": 0, "highest_filled_orbital": {"eV": -0.12, "percent_on_the_guest": 1}, "lowest_empty_orbital": {"eV": 2.46, "percent_on_the_guest": 4}}}}, "DD-RSH-CAM": {"moments_and_shares": "Hirshfeld's and Voronoi's, in our DFT code", "nearest_atoms_of_the_replaced_atom_Å": {"Cd": [2.81, 2.82, 2.83, 2.83]}, "by_charge": {"0": {"no_atom_moved_in_this_functional": true, "nearest_atoms_Å": {"Cd": [2.68, 2.69, 2.7, 2.71]}, "guest_off_its_site_Å": 0.01, "largest_move_of_a_host_atom_Å": 0.14, "the_cell's_moment_μB": 0, "highest_filled_orbital": {"eV": -0.12, "percent_on_the_guest": 1}, "lowest_empty_orbital": {"eV": 2.85, "percent_on_the_guest": 4}}}}}, "structure": {"host": {"relaxed_in": "r²SCAN+rVV10", "relaxed_by": "our DFT code", "cell": {"a": 6.517}, "sites": [["Cd", "4a", 0, 0, 0], ["Te", "4c", 0.25, 0.25, 0.25]], "starting_structure": "a measured one from the Crystallography Open Database"}, "defect_in_r²SCAN+rVV10": {"supercell_vectors_Å": [[9.775, 0.0, -9.775], [0.0, 9.775, -9.775], [9.775, 9.775, 0.0]], "the_16_nearest_atoms_from_the_guest_by_charge_Å": {"0": [["Cd", -1.55, -1.54, -1.56], ["Cd", 1.56, -1.55, 1.55], ["Cd", 1.55, 1.57, -1.56], ["Cd", -1.56, 1.57, 1.55], ["Te", 0.0, 3.24, 3.23], ["Te", -3.23, -3.24, -0.01], ["Te", -3.24, 0.01, 3.24], ["Te", 3.24, 0.01, -3.24], ["Te", 3.24, -3.24, 0.0], ["Te", 0.01, -3.24, 3.24], ["Te", 3.24, -0.01, 3.24], ["Te", 3.24, 3.24, -0.01], ["Te", -3.24, -0.01, -3.24], ["Te", -3.24, 3.24, 0.0], ["Te", 0.0, -3.24, -3.24], ["Te", 0.01, 3.24, -3.24]]}}}, "notes": {"on all the methods": ["Charges from +2 to −2 were calculated, in a supercell of 54 atoms whose images lie 13.8 Å apart. There, at one mean-value k-point, away from Γ, VASP relaxed 21 defect structures with PBEsol, and then, with r²SCAN+rVV10, the best at each charge that the defect held. A relaxation stops, often at its first step in the second functional, once it is predicted to gain under 4 meV more in the first or 8 meV in the second (16 after its first step), and that gain is counted. One that runs out of steps may have up to 50 meV left. The size correction (after Kumagai and Oba) uses a static permittivity of 10.4. Of the structures in PBEsol, 4 began from random distortions, at a charge of 0. Where PBEsol left other forms near the best there, the lowest few were relaxed in r²SCAN+rVV10 too. That stage found no clearly lower state that is counted.", "At a charge of 0, it has 4 Cd at 2.69 Å, where Te had 4 Cd at 2.82 Å.", "An electron that might trap itself beside it wasn't sought.", "Only the nearest neighbours are listed, so longer bonds may be left out.", "Every value leaves out spin–orbit coupling, which in r²SCAN+rVV10 narrows the host's gap by 0.26 eV (22%).", "The host was relaxed with its symmetry kept. On a coarser k-mesh that both codes took, VASP's gap with the supercell's PAW files differs from our DFT code's in HSE06 by −0.092 eV (−5.8%), and in DD-RSH-CAM by −0.060 eV (−3.1%). The conduction-band bottom is set by our DFT code's gap, so depths below it from VASP's cells would change by as much against VASP's own.", "DD-RSH-CAM's share of exact exchange comes from the electronic permittivity in r²SCAN, and wasn't made self-consistent. Fitted to the screening in the random-phase approximation on r²SCAN's bands, its inverse range is 1.14 Å⁻¹.", "The search can still miss a lower structure. In 91 settled defects of a random sample, twelve further random starting structures at each charge that they held lowered the least energy at some Fermi level by over 0.1 eV in 11, in r²SCAN's first supercell. The median of those falls was 0.4 eV (17% of the gap), and the largest 1.9 eV. Counting unstable charges too, 27 of 424 states fell by over 0.1 eV. This record's values include no such further random structures.", "To scale any error here, 0.1 eV is 6.3% of this crystal's gap in HSE06. The tests and other runs of ours that the methods' notes cite mostly used earlier builds of the programs."], "on r²SCAN+rVV10": ["Aligned by the mean electrostatic potential, HSE06's valence-band top lies 0.25 eV below r²SCAN+rVV10's, and its conduction-band bottom 0.15 eV above r²SCAN+rVV10's, whose gap is 1.17 eV with the supercell's settings. Unless it is said below, a deep level stays put while those edges move, so its depth changes by that edge's shift.", "With r²SCAN+rVV10, VASP also relaxed the states that are stable or nearly so in a larger supercell, of 128 atoms whose images lie 18.4 Å apart, and corrected them likewise. That changed their energies by −0.01 eV at 0. In that cell they and the perfect crystal were last relaxed with four k-points in place of one, which by itself changed their energies by up to 0.01 eV. The results include those changes, while the structures are the first cell's. Any other charge takes the change of the nearest one that was repeated. Counting from the valence-band top, the first cell alone gave no level in the gap.", "The defect is neutral at every Fermi level, with no level in the gap.", "With the Fermi level at the valence-band top, the formation energy is 1.45 eV at a charge of +2. By these runs that charge is never stable, and in a larger cell the defect may not keep it.", "The chemical potentials rest on energies at 0 K in r²SCAN+rVV10, by our DFT code, of the elements, the host and any competing phases, each relaxed within its symmetry and searched for lower magnetic states in small cells. Those phases were picked from lists of known and predicted crystals by earlier calculations and learned potentials' estimates, so one may have been missed. Unmeasured cells that seem to be only the host with a little of the guest weren't counted.", "The formation energy depends only on the difference between the two chemical potentials, and other pairs may give the same."], "on HSE06": ["Our DFT code then relaxed the perfect cell and two of the defect's structures in HSE06, on the same lattice but without dispersion forces. The perfect cell's atoms hardly moved. The valence-band top is the perfect cell's highest level, moved by HSE06's step from its k-point to the true top, and the gap of 1.6 eV is HSE06's by our DFT code.", "At each structure's end our DFT code searched for a lower electronic state, with the net spin free. The atoms were held in that search, so it can miss a state that is lower only once they have moved. For the states that count it found none more than 0.03 eV lower.", "With r²SCAN+rVV10, VASP also relaxed the states that are stable or nearly so in a larger supercell, of 128 atoms whose images lie 18.4 Å apart, and corrected them likewise. That changed their energies by −0.01 eV at 0. In that cell they and the perfect crystal were last relaxed with four k-points in place of one, which by itself changed their energies by up to 0.01 eV. HSE06 wasn't run in that cell, and its energies at those charges are given the same changes. Any other charge takes the change of the nearest one that was repeated.", "The defect is neutral at every Fermi level, with no level found in the gap. No positive state was found to be stable in the gap. No negative state was found to be stable in the gap.", "Counting from the valence-band top, the study from r²SCAN+rVV10's energies, in the same gap, has no level in the gap.", "The defect's own relaxation in HSE06 gained 0.01 eV at +2 and 0.00 eV at 0."], "on DD-RSH-CAM": ["Our DFT code then relaxed the perfect cell and two of the defect's structures in DD-RSH-CAM, on the same lattice but without dispersion forces. The perfect cell's atoms hardly moved. The valence-band top is the perfect cell's highest level, moved by DD-RSH-CAM's step from its k-point to the true top, and the gap of 2.0 eV is DD-RSH-CAM's by our DFT code. DD-RSH-CAM's share of exact exchange falls from 100% at short range to 13% at long range, which is the inverse of the crystal's electronic permittivity, and is half way between at 0.4 Å.", "At each structure's end our DFT code searched for a lower electronic state, with the net spin free. The atoms were held in that search, so it can miss a state that is lower only once they have moved. For the states that count it found none more than 0.03 eV lower.", "With r²SCAN+rVV10, VASP also relaxed the states that are stable or nearly so in a larger supercell, of 128 atoms whose images lie 18.4 Å apart, and corrected them likewise. That changed their energies by −0.01 eV at 0. In that cell they and the perfect crystal were last relaxed with four k-points in place of one, which by itself changed their energies by up to 0.01 eV. DD-RSH-CAM wasn't run in that cell, and its energies at those charges are given the same changes. Any other charge takes the change of the nearest one that was repeated.", "The defect is neutral at every Fermi level, with no level found in the gap. No positive state was found to be stable in the gap (though the crossing (+2/0) lies only 0.48 eV inside the valence band). No negative state was found to be stable in the gap.", "Counting from the valence-band top, the study from r²SCAN+rVV10's energies, in HSE06's gap of 1.6 eV, has no level in the gap.", "The defect's own relaxation in DD-RSH-CAM gained 0.01 eV at +2 and 0.00 eV at 0."]}, "run_times": ["HSE06 single point, with a search for lower states, in our DFT code (54 atoms): 442 s on 8 vCPUs (AMD EPYC).", "HSE06 relaxation, with a search for lower states, in our DFT code, 3 runs (54 atoms): 151 to 1,089 s each on 8 vCPUs (AMD EPYC, Intel Xeon).", "HSE06 band edges of the host in our DFT code (2 atoms): 4 s on 16 vCPUs (AMD EPYC).", "DD-RSH-CAM single point, with a search for lower states, in our DFT code (54 atoms): 529 s on 8 vCPUs (AMD EPYC).", "DD-RSH-CAM relaxation, with a search for lower states, in our DFT code, 3 runs (54 atoms): 184 to 1,211 s each on 8 vCPUs (AMD EPYC, Intel Xeon).", "DD-RSH-CAM band edges of the host in our DFT code (2 atoms): 7 s on 16 vCPUs (AMD EPYC).", "HSE06 single point of a reference in our DFT code, 2 runs (3 atoms): 17 to 22 s each on 8 vCPUs (AMD EPYC).", "r²SCAN+rVV10 single point, with a search for lower states, in our DFT code, 2 runs (54 atoms): 64 to 69 s each on 8 vCPUs (AMD EPYC).", "r²SCAN+rVV10 single point of a reference in our DFT code, 2 runs (3 atoms): 3 to 18 s each on 8 vCPUs (AMD EPYC, Intel Xeon)."]}